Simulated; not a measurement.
{"material": "A free film of α-PbO₂-type (Pbcn) GeO2 with (110) faces, 4 layers of cations thick, at its crystal's own lattice, with 2 × (H2O taken up) on each face of the cell", "series": ["A free film of α-PbO₂-type (Pbcn) GeO2 with (110) faces, 4 layers of cations thick, at its crystal's own lattice, with both faces ended alike. What changes is the ending.", "A free film of a compound in the phase α-PbO₂-type (Pbcn) with (110) faces, 4 layers of cations thick, at its crystal's own lattice, with 2 × (H2O taken up) on each face of the cell. What changes is the compound.", "A free film of α-PbO₂-type (Pbcn) GeO2 with (110) faces, 4 layers of cations thick, at its crystal's own lattice, with n × (H2O taken up) on each face of the cell. What changes is the number n."], "method": "Plane-wave PAW DFT in VASP 6.6.1, with static nuclei and a 600 eV cutoff, on a neutral periodic film of Ge16O36H8 with 14 Å of vacuum and a dipole correction. It was cut from the crystal's r²SCAN+rVV10 structure (indexed on a cell of 4.305, 5.324 and 4.773 Å at 90.0°, 90.0° and 90.0°), with a face of 4.773 × 6.847 Å at 90.0°. Energies are on a 3×2 k-mesh that is shifted off Γ. Levels are on a 4×2 one with Γ, which can miss a band's edge, and so are HSE06's energies, as differences from r²SCAN+rVV10's. One-shot HSE06 is HSE06's energy and levels on r²SCAN+rVV10's orbitals, without self-consistency. There is no vibrational energy, substrate or electrode. The learned potential PET-MAD, with an electrostatic term of ours, relaxed 740 arrangements of a face on 2 cuts of the crystal, with the inside held, and then 61 whole films. With its steps, r²SCAN+rVV10 relaxed 2 structures, and this is the lowest that keeps the phase. The others ended +0.11 eV from it. No larger cell was searched, and no other phase unless the film fell into it. Every atom was free, with no symmetry. The other functionals' values are single points on that structure and on its crystal's. By our own marks, a film keeps its phase if at most a twentieth of its middle layers' bonds break, as few are new, and as vectors they lie within 0.35 Å of the crystal's on average. A bond that moves by over 1.2 Å counts as broken.", "known_errors": ["r²SCAN+rVV10's adsorption energies of water, with no vibrations, against 10 heats measured on oxides' powders: 39% off on average (our mark is 25%), and 10 are too large in size; the changes between them are 59% off (mark 50%), and 26 of 33 go the right way. This missed our marks.", "r²SCAN+rVV10's adsorption energies of water and ammonia, with no vibrations, against 6 from thermal desorption off single faces of TiO2 and MgO: 24% off on average (our mark is 25%), and 5 are too large in size; the changes between them are 40% off (mark 50%), and 6 of 6 go the right way. This met our marks.", "r²SCAN+rVV10's surface energies with water, against 7 measured on powders: 62% off on average (our mark is 25%), and 0 are too large in size; the changes between them are 92% off (mark 50%), and 13 of 17 go the right way. This missed our marks.", "The crystals' ionisation energies in HSE06, one-shot or self-consistent, against 9 from photoemission on oxides and GaN: 7% off on average (our mark is 10%), and 3 are too large in size; the changes between them are 71% off (mark 50%), and 24 of 27 go the right way. This missed our marks.", "A search with twice the effort, from another seed, found a lower form, by over 0.02 J/m², in 3 of 34 films with an ending or moved ions that keep their phase. The largest gain was 0.09 J/m², or 8% of their mean surface energy.", "The records give the forms so found, but a film with no such start may have missed as much.", "With hydrogen on the faces, the levels depend on which of several nearly tied arrangements is lowest. In 33 of our first 94 watered films with several forms, those within 0.1 eV of each other differed by over 0.5 eV in the vacuum's step, and by up to 1.9 eV, or 30% of an ionisation energy.", "In PBEsol, Quantum ESPRESSO's energies for each area differ from VASP's by 1.1% on average, in 82 of our bare films.", "On average over the 15 of our bare GeO2 films that had both, one-shot HSE06 differs from self-consistent HSE06 by 0.5% in the energy for each area, +0.01 eV (+0.1%) in the ionisation energy and -0.02 eV (-0.6%) in the gap."], "thickness_at_the_crystal's_density_nm": 1.34, "r²SCAN+rVV10_phase": "Of the 60 bonds that its middle has as cut, it has broken 0, and it has made 0 new. As vectors they lie 0.01 Å from the crystal's. The coordination there is 6.0. So it keeps its phase.", "energies": {"about": "The film's energy over that of its crystal and the gases, for the area of its two faces, so it's their mean. The cell takes up 4 H2O, as free molecules at 0 K.", "surface_energy_J_per_m2": {"r²SCAN+rVV10": -0.325, "r²SCAN": -0.426, "PBEsol": -0.548, "LDA": -0.736, "one-shot HSE06": -0.372}, "the_compound's_usual_phase": "rutile (P4₂/mnm)", "the_film's_energy_over_that_phase's_crystal_and_the_gases_meV_per_cation": {"r²SCAN+rVV10": 16.8, "r²SCAN": 0.1, "PBEsol": -41.7, "LDA": -96.4, "one-shot HSE06": 20.2}, "its_own_crystal's_part_of_that_meV_per_cation": {"r²SCAN+rVV10": 99.7, "r²SCAN": 108.8, "PBEsol": 98.0, "LDA": 91.3, "one-shot HSE06": 115.0}, "coverage": "6.12 × (H2O taken up) per nm²", "energy_of_the_change_from_the_bare_film_eV": {"for": "each (H2O taken up)", "r²SCAN+rVV10": -2.07, "r²SCAN": -1.905, "PBEsol": -1.88, "LDA": -2.316, "one-shot HSE06": -1.698, "methods_agree_on_the_sign": "yes"}}, "r²SCAN+rVV10_stress": {"about": "The film's stress beyond its crystal's, as the mean of its two faces. It's positive where a face would shrink, and x is along the cell's first axis.", "surface_stress_N_per_m": {"xx": -1.02, "yy": -0.17, "xy": 0.0}}, "levels_eV": {"the_top's_vacuum_over_the_bottom's": {"r²SCAN+rVV10": 0.0, "r²SCAN": 0.0, "PBEsol": 0.0, "LDA": 0.0}, "about_the_edges": "Against the vacuum beside each face. The film's own edges are its last filled and first empty levels, wherever in the film they lie. The crystal's edges are those of the bulk, placed by the mean potential at the middle layers' cations, so they leave out surface states and confinement.", "the_film's_own_edges": {"r²SCAN+rVV10": {"top": {"ionisation_energy": 7.9, "electron_affinity": 4.55}, "bottom": {"ionisation_energy": 7.9, "electron_affinity": 4.55}, "gap": 3.35}, "one-shot HSE06": {"top": {"ionisation_energy": 8.77, "electron_affinity": 4.24}, "bottom": {"ionisation_energy": 8.77, "electron_affinity": 4.24}, "gap": 4.53}}, "the_crystal's_edges": {"r²SCAN+rVV10": {"top": {"ionisation_energy": 7.76, "electron_affinity": 4.98}, "bottom": {"ionisation_energy": 7.77, "electron_affinity": 4.99}, "gap": 2.78}, "one-shot HSE06": {"top": {"ionisation_energy": 8.6, "electron_affinity": 4.66}, "bottom": {"ionisation_energy": 8.61, "electron_affinity": 4.67}, "gap": 3.94}}, "change_in_the_crystal's_ionisation_energy_from_the_bare_film_as_the_faces'_mean": {"r²SCAN+rVV10": -0.53, "one-shot HSE06": -0.54, "methods_agree_on_the_sign": "yes"}}, "r²SCAN+rVV10_structure": {"about": "Coordinations are Hoppe's effective ones, with their weighted bond lengths. An anion's charge is Bader's, with its hydrogens'. A face's anions are those down to 1.2 Å under its outer layer of cations.", "space_group_within_0.05_A": "P2_1/c", "its_cut_leaves_two_like_faces": true, "the_crystal": {"coordination": 6.0, "bond_A": 1.89, "bader_charge_e": 2.59, "anions": ["8 O on 3 cations at 1.89 Å, -1.29 e"]}, "layers_of_cations_from_the_top": {"coordination": [5.9, 6.0, 6.0, 5.9], "bond_A": [1.889, 1.89, 1.89, 1.889], "bader_charge_e": [2.57, 2.59, 2.59, 2.57]}, "spacings_between_them_A": [3.352, 3.348, 3.351], "their_changes_from_the_crystal's_percent": [0.1, 0.0, 0.1], "each_face's_anions_and_any_foreign_ones_inside": {"top": ["6 O on 3 cations at 1.90 Å, -1.30 e", "2 OH on 1 cation at 1.82 Å, -0.61 e", "2 OH on 2 cations at 1.92 Å, -0.63 e"], "bottom": ["6 O on 3 cations at 1.90 Å, -1.30 e", "2 OH on 1 cation at 1.82 Å, -0.61 e", "2 OH on 2 cations at 1.92 Å, -0.63 e"]}, "cell_A": [[4.773, 0.0, 0.0], [0.0, 6.847, 0.0], [0.0, 0.0, 28.7]], "fractional_positions": {"H": "0.5592 0.0895 0.7556; 0.9420 0.5894 0.7554; 0.5211 0.8084 0.7352; 0.9807 0.3084 0.7352; 0.4809 0.3338 0.2648; 0.0213 0.8338 0.2648; 0.4422 0.0528 0.2446; 0.0594 0.5527 0.2444", "O": "0.3968 0.0075 0.7506; 0.1049 0.5075 0.7506; 0.5774 0.6882 0.7163; 0.9247 0.1881 0.7162; 0.4296 0.3247 0.6905; 0.0725 0.8247 0.6905; 0.9174 0.5049 0.6610; 0.5848 0.0049 0.6609; 0.4187 0.6413 0.6348; 0.0835 0.1413 0.6348; 0.9222 0.7926 0.5986; 0.5801 0.2927 0.5986; 0.0803 0.4285 0.5723; 0.4220 0.9285 0.5723; 0.9218 0.1084 0.5444; 0.5806 0.6084 0.5444; 0.0805 0.7448 0.5180; 0.4219 0.2449 0.5180; 0.5805 0.8971 0.4820; 0.9220 0.3970 0.4820; 0.0807 0.0335 0.4556; 0.4219 0.5335 0.4556; 0.9221 0.7135 0.4277; 0.5805 0.2135 0.4277; 0.4223 0.8494 0.4014; 0.0802 0.3493 0.4014; 0.5837 0.5008 0.3652; 0.9189 0.0008 0.3652; 0.0850 0.6372 0.3391; 0.4175 0.1372 0.3391; 0.5727 0.8175 0.3095; 0.9298 0.3175 0.3095; 0.4249 0.4540 0.2838; 0.0775 0.9540 0.2837; 0.6050 0.1346 0.2494; 0.8969 0.6347 0.2494", "Ge": "0.2510 0.5684 0.6937; 0.2513 0.0684 0.6937; 0.7509 0.7595 0.6565; 0.7514 0.2595 0.6565; 0.2509 0.6728 0.5767; 0.2516 0.1728 0.5767; 0.7512 0.8638 0.5399; 0.7513 0.3638 0.5399; 0.2513 0.7779 0.4601; 0.2514 0.2779 0.4601; 0.7510 0.9691 0.4233; 0.7518 0.4692 0.4233; 0.2511 0.8825 0.3435; 0.2516 0.3825 0.3435; 0.7515 0.5738 0.3063; 0.7512 0.0738 0.3063"}}, "run_times": ["a crystal's r²SCAN+rVV10 relaxation in VASP, with steps from PET-MAD, 2 runs (6 to 12 atoms): 347 to 884 s each on 16 vCPUs (AMD EPYC).", "a search of the faces with the learned potential PET-MAD, 7 runs (48 to 60 atoms): 96 to 313 s each on 16 vCPUs (AMD EPYC, Intel Xeon).", "a film's r²SCAN+rVV10 relaxation in VASP, with steps from PET-MAD (48 atoms): 706 s on 16 vCPUs (AMD EPYC).", "a film's r²SCAN+rVV10 relaxation in VASP, with steps from PET-MAD, 2 runs (60 atoms): 858 to 888 s each on 32 vCPUs (AMD EPYC).", "relaxations with the learned potential PET-MAD, 3 runs (48 to 60 atoms): 18 to 39 s each on 8 vCPUs (AMD EPYC, Intel Xeon).", "a film's single points in VASP, in r²SCAN+rVV10, r²SCAN, PBEsol and the LDA, with Bader's charges by critic2 (60 atoms): 1,268 s on 32 vCPUs (Intel Xeon).", "a film's one-shot HSE06 single point in VASP, after one in r²SCAN+rVV10, 2 runs (48 to 60 atoms): 1,148 to 1,459 s each on 16 vCPUs (AMD EPYC).", "a crystal's single points in VASP, in r²SCAN+rVV10, r²SCAN, PBEsol and the LDA, with Bader's charges by critic2, 3 runs (6 to 12 atoms): 267 to 441 s each on 16 vCPUs (AMD EPYC).", "a crystal's one-shot HSE06 single point in VASP, after one in r²SCAN+rVV10, 3 runs (6 to 12 atoms): 287 to 1,395 s each on 16 vCPUs (AMD EPYC, Intel Xeon).", "a film's single points in VASP, in r²SCAN+rVV10, r²SCAN, PBEsol and the LDA, with Bader's charges by critic2 (48 atoms): 1,491 s on 16 vCPUs (AMD EPYC).", "a molecule's r²SCAN+rVV10 relaxation in VASP, and its single points in the other functionals (3 atoms): 457 s on 16 vCPUs (AMD EPYC)."]}